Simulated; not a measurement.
{"formula": "BaMnSnF6", "space_group": "P3", "property": "electric field gradients and quadrupole couplings", "method": {"name": "r²SCAN+U (U = 1.7 eV on Mn)", "program": "dft", "known_error": "In our tests on 74 crystals, none a known magnet or with a U, 83 quadrupole couplings lay typically 10% from the measured ones, but small ones can be far off, and in four salts with nearly degenerate d orbitals Fe's Mössbauer splittings were mostly 1.6 to 3 times too large."}, "notes": ["The gradients are for atoms at rest. Vzz is the tensor's principal value of largest size. A coupling is the size of eQVzz/h, for the isotope's tabulated quadrupole moment Q (Stone, IAEA, INDC(NDS)-0833, 2021). A site's number counts its element's sites in the structure's order.", "Spin–orbit coupling is left out, which can move the gradients at and beside Sn. In our tests it moved some heavy elements' by next to nothing, and Bi's in Bi₂Se₃ by over half.", "The gradients are those of the magnetic state, whose order, uneven filling of the orbitals or slight distortion can give a site a gradient or an asymmetry that the structure's symmetry forbids. Where it makes a site's atoms differ, the largest is given. An NQR line leaves out the hyperfine field of that order, which would split it.", "The remaining notes are on the crystal's structure and ground state.", "In our tests on five chlorides and bromides, the gap in r²SCAN with a U was up to 1.5 eV too narrow. We have tested no fluoride, whose gap may be several eV too narrow.", "r²SCAN+U can choose the wrong magnetic order, or give one to a crystal that really has none."], "caution": "The crystal's structure or ground state is in some doubt; see the notes after the results.", "structure": {"cell": {"a": 6.056, "c": 4.402}, "sites": [["Ba", "1a", 0, 0, 0], ["Mn", "1b", "1/3", "2/3", 0.3502], ["Sn", "1c", "2/3", "1/3", 0.4294], ["F", "3d", 0.0827, 0.7726, 0.5275], ["F", "3d", 0.4547, 0.0252, 0.0979]], "relaxed_in": "r²SCAN+U (U = 1.7 eV on Mn)", "starting_structure": "a calculated one from the Alexandria database"}, "values": {"sites": {"Ba": {"Vzz_1e21_V_per_m2": -7.68, "asymmetry": 0.0, "isotope": "137Ba", "quadrupole_coupling_size_MHz": 43.8, "highest_NQR_line_MHz": 21.9}, "Mn": {"Vzz_1e21_V_per_m2": 6.14, "asymmetry": 0.0, "Vzz_axis": "along c", "isotope": "55Mn", "quadrupole_coupling_size_MHz": 49.0, "highest_NQR_line_MHz": 14.7}, "Sn": {"Vzz_1e21_V_per_m2": -14.6, "asymmetry": 0.0}, "F1": {"Vzz_1e21_V_per_m2": 3.12, "asymmetry": 0.55}, "F2": {"Vzz_1e21_V_per_m2": 5.37, "asymmetry": 0.39}}}, "ground_state": {"method": "r²SCAN+U", "program": "dft", "energy_above_hull_meV_per_atom": 53, "magnetic_order": "antiferromagnetic", "kind_of_order_is_decided_in_this_method": false}, "notes_on_the_results": {"notes": ["By Löwdin's projections, Mn's d orbitals hold 5.19 electrons, and dxy + dx²−y² − (dxz + dyz)/2 − dz² is +0.04, with z along the axis of Vzz. These counts move charge from anions to cations, so they compare only between sites with like neighbours, and to about 0.03 electron. A positive imbalance makes Vzz more positive, but uneven p orbitals, which aren't counted, often outweigh it.", "The remaining notes are on the crystal's structure and ground state.", "The magnetic order is undecided, since the lowest states are too close to rank with confidence.", "The gap depends on the order: in r²SCAN+U and on the same k-points, another state, with a net moment of 5.0 μB per formula unit, has a gap that is 0.05 eV narrower."]}, "run_times": {"this_property": ["r²SCAN+U single point with electric field gradients (18 atoms, 144 k-points, spin-polarised): 66 s on 16 vCPUs (AMD EPYC).", "r²SCAN+U single point (18 atoms, 144 k-points, spin-polarised): 81 s on 16 vCPUs (AMD EPYC).", "Together these used 39 vCPU-minutes."]}}